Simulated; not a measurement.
{"formula": "Ga3AlN4", "space_group": "Pm", "property": "point defect", "of": {"defect": "Mg on Ga's site", "site": ["Ga", "1a", 0.4994, 0, 0.6653]}, "method": {"name": "r²SCAN supercell at one k-point, searched from several starting structures in PBEsol, relaxed in VASP, given its energies by single points in our DFT code, corrected for its size, and set against HSE06's band edges", "program": "VASP 6.6.1 for the supercells' structures, with our DFT code for their energies, our DFT code for the band edges and the permittivity, and pydefect 0.10.1 for the correction", "known_error": "Twenty-four acceptors' levels were 0.26 eV from measured ones on average, and mostly too deep, and localised holes were up to 0.8 eV too deep; formation energies were 0.5 eV off for Schottky and Frenkel pairs, nearly all in halides, and a like calculation of neutral oxygen vacancies was 0.8 eV off. All those tests but the oxygen vacancies' had VASP's energies for the supercells, and not our DFT code's. The cells weren't relaxed again in our DFT code, which would usually change the energies only slightly."}, "notes": ["The remaining notes are on the crystal's structure and ground state.", "The gap in r²SCAN is typically 20 to 30% too narrow, by our tests."], "caution": "Some of these results are doubtful; see the notes after them.", "values": {"host_band_gap_eV": 3.72, "stable_charges": [0, -1], "further_charges_may_be_stable": true, "transition_levels": [{"charges": "0/-1", "above_valence_band_eV": 0.51, "below_conduction_band_eV": 3.2, "kind": "hole localised at the defect"}], "formation_energy_with_fermi_level_at_valence_band_top_eV": {"0": 2.1, "-1": 2.61}, "formation_energy_with_fermi_level_in_mid_gap_eV": 0.75, "growth_for_these_energies": {"favours_the_defect": "most", "chemical_potentials_from_elements_at_0_K_eV": {"Mg": -0.85, "Ga": -0.28}, "in_equilibrium_with": ["N₂ gas at 1000 K and 1 bar", "solid AlN from the Materials Project", "solid Mg₃N₂ from the Materials Project"]}, "unpaired_electrons": {"0": 1, "-1": 0}}, "structure": {"cell": {"a": 5.139, "b": 3.163, "c": 5.477, "beta": 90.04}, "sites": [["Ga", "1a", 0, 0, 0], ["Ga", "1a", 0.4994, 0, 0.6653], ["Ga", "1b", 0.0001, 0.5, 0.4964], ["Al", "1b", 0.4987, 0.5, 0.1642], ["N", "1a", 0.3819, 0, 0.0055], ["N", "1a", 0.879, 0, 0.6653], ["N", "1b", 0.3798, 0.5, 0.4909], ["N", "1b", 0.8675, 0.5, 0.1642]], "relaxed_in": "r²SCAN", "starting_structure": "a calculated one from the Materials Project"}, "ground_state": {"method": "r²SCAN", "program": "our DFT code", "energy_above_hull_meV_per_atom": 4, "magnetic_order": "none"}, "notes_on_the_results": {"notes": ["Charges from +1 to −1 were calculated, in a supercell of 64 atoms whose images lie 9.8 Å apart. There, at one mean-value k-point, away from Γ, VASP relaxed eight defect structures with PBEsol, and then, with r²SCAN, the best at each charge that the defect held. A relaxation stops, often at its first step in the second functional, once it is predicted to gain under 4 meV more in the first or 8 meV in the second, and that gain is counted. One that runs out of steps may have up to 50 meV left. The size correction (after Kumagai and Oba) uses a static permittivity of 9.0 to 10.1 by axis. Of three sites it is on the one that is lowest at a charge of −1, by 0.08 and 0.13 eV in PBEsol. Its other charges were started only there, and on another site its levels may differ.", "Aligned by the mean electrostatic potential, HSE06's valence-band top lies 0.58 eV below r²SCAN's, and its conduction-band bottom 0.26 eV above r²SCAN's, whose gap is 2.88 eV with the supercell's settings. Unless it is said below, a deep level stays put while those edges move, so its depth changes by that edge's shift.", "The formation energies and levels are from single points in our DFT code with r²SCAN, at the same k-point, on the structures that VASP relaxed: the perfect cell's and the defect's at a charge of −1, and also as the trapped hole distorts it. The elements' energies are our DFT code's too, as the chemical potentials are. The structures, the spins, the orbitals that decide which states count and the relaxation that follows a capture are VASP's. So are r²SCAN's own gap and band edges above.", "At the level (0/−1) the hole is localised on a single N (one with 3 Ga and 1 Mg neighbours). Its energy is taken from the orbital that it empties, in the distorted cell with that orbital filled, since r²SCAN would spread it out, and moves with the valence-band top from r²SCAN to HSE06. In our tests holes that spread this far over their neighbours came out 0.2 to 0.3 eV too deep in a cell of the usual size. It isn't known whether the defect can turn positive, since no starting structure put a second hole into the first one's distortion.", "At a charge of −1, it has 4 N at 2.04 Å, where Ga had 4 N at 1.95 Å. At a charge of 0 the defect has the localised hole. 52% of its orbital is on one N. The N's 3 bonds to Ga, of 1.90 Å, lengthen by 0.04 Å, and its bond to Mg, of 2.04 Å, lengthens by 0.18 Å.", "These energies put the crystal 4 meV per atom above its competing phases of other formulas, which is within the functional's error, so it is taken as level with them, which narrows the chemical potentials' range or fixes them.", "The following capture's numbers are only for information, and aren't settled, since the carrier is loosely trapped, and in GaN such a one's emission came out 0.8 eV too low. At a charge of 0 the defect can capture an electron from the conduction-band bottom, which frees 3.20 eV. The atoms then move, by 1.3 amu^½ Å in mass-weighted distance, and give 0.53 eV to phonons, so the emission peaks at 2.68 eV. Of that relaxation, 0.18 eV is the correction for the cell's size, mostly for the ions' polarisation beyond it. The motion and its forces are only those within the cell. By the forces that set off that motion, the phonons' mean energy is 58 meV, and so the Huang–Rhys factor is 9.1. That makes the band 0.41 eV wide at half its height in the cold, and 0.46 eV at 300 K. The two states' parabolas cross 3.4 eV up, which is the classical barrier to capture without light. Any error in HSE06's gap passes into these energies.", "N₂ is taken as no richer than at 1000 K and 1 bar, and all else is at 0 K. With the Fermi level less than 1.11 eV below the conduction-band bottom its energy is below zero, so it would form until it had pushed the Fermi level back.", "Only the nearest neighbours are listed, so longer bonds may be left out. HSE06 often makes so wide a gap too narrow, by a few tenths of an eV or, in the widest, by over 2 eV, so levels may lie further from one edge or both than is given, and one just inside the true gap may be missed. The edges' error also passes into the formation energies of charged states, and of those with a shallow or localised carrier.", "The remaining notes are on the crystal's structure and ground state.", "An estimate puts this formula's other structure higher. It rests on a stored DFT result in our DFT code's r²SCAN."]}, "run_times": {"this_property": ["Our DFT code, r²SCAN single point, 4 runs: from 5 s (8 atoms, 90 k-points) to 23 s (64 atoms, 1 k-point) on 4 vCPUs, summing to 70 s.", "Our DFT code, HSE06 single point with band energies (8 atoms, 108 k-points, bands at 1 k-point): 26 s on 16 vCPUs (Intel Xeon).", "Our DFT code, r²SCAN single point with band energies, 2 runs (8 atoms, 216 k-points): 6 s (bands at 4 k-points) and 17 s (bands at 18 k-points) on 4 vCPUs.", "Our DFT code, r²SCAN DFPT Γ-point phonons, permittivity and Born charges with their ground state (8 atoms, 168 k-points, further k-points of its own for the field's response): 50 s on 4 vCPUs (Intel Xeon Platinum 8488C).", "pydefect, finite-size charge corrections, 14 runs: 2 to 4 s each on 4 vCPUs, summing to 31 s.", "Its runs, timed or not, include those on the perfect crystal, and any on an element, but not those behind its hull of competing phases."]}}